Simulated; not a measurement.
{"step": "SiBrCH3* → CH3* + SiBr*", "face": "C54-TiSi₂(131)", "about": "Part of a network of reactions for the thermal atomic layer deposition of TiSi2 on itself. The slab was cut from the crystal at rev-vdW-DF2's lattice (a = 4.805, b = 8.267, c = 8.541 Å), and is 7.5 Å thick, with its lowest 50% of atoms held and Si and Ti outermost. In rev-vdW-DF2 its surface energy is 10% above that of the lowest face that was tried, (111), at chemical potentials midway between those of the film's equilibria with its two neighbouring solids. In rev-vdW-DF2's tests of this slab with Cl, CO and an adatom, a finer k-mesh than the energies' moved an energy of adsorption by up to 0.01 eV (0.8%), a wider cell (where the site was the same) by 0.008 eV (0.5%), and more held layers by 0.01 eV (0.7%), where the percentages are of those energies' mean size. By rev-vdW-DF2's static energies this ending would take up more Si even at the film's Si-poor limit, so a lone fragment here binds to a face that would probably be partly covered. The film is taken to be this form of the crystal, though it may grow in another, or be amorphous.", "method": "Plane-wave PAW DFT in our DFT code. rev-vdW-DF2 made the structures and vibrations, from starts that learned potentials proposed, and r²SCAN+rVV10, optB88-vdW and RPBE are single points on those structures. optB88-vdW is close kin to rev-vdW-DF2, so their agreement shows little, and RPBE has no dispersion, so it binds large fragments too weakly. A star marks what is adsorbed. Each fragment is alone in its cell on a clean face, where a film that grows is crowded and rough. Energies are electronic, with no zero-point energy unless they say so. The slab is Ti24Si48, with its lowest 36 atoms held, in a cell of 1.11 nm² by 25 Å, with a dipole correction. Its k-mesh is 2×2 shifted for structures and 3×3 shifted for energies, which are extrapolated from a Gaussian smearing of 0.2 eV. Each energy had a search for lower electronic states. rev-vdW-DF2's also tested for a magnet, and the other methods have spin only where it found one. Wavenumbers are with the slab held still, so by the reduced mass the stretch of a bond to one of its atoms is too low, by up to about half where that atom is much the lighter. Reactants and products are each at their lowest found, and apart, from runs that aren't among those timed here. Atoms count as bonded within 1.22 times the sum of their covalent radii plus 0.1 Å, and hollows of different stacking aren't told apart.", "search": "The learned potential PET-MAD began 18 scans and 40 guesses with the bonds half made, and refined the lowest, which it also tried at 24 other places. Another learned potential climbed from 32 copies of the lowest tops. DFT tried 3 of the lowest paths, and a lower one may exist. Moves between sites and conformers are taken to be faster than the step. One calculator jumped between all these structures, which is the likely cause of any warning on its trajectory's energy.", "known_errors": ["Against 15 barriers of small molecules on Ru, Rh, Ir and NiAl, derived from measurements (three are those of functionals that match molecular beams, one of them RPBE), the mean absolute error was 0.41 eV (46% of the mean size) in rev-vdW-DF2, 0.50 (55%) in r²SCAN+rVV10, 0.35 (39%) in optB88-vdW and 0.16 (18%) in RPBE. On average rev-vdW-DF2 put the 7 from the gas 0.56 eV (77%) too low, the 5 splittings on the surface 0.29 eV (31%) too low and the 3 recombinations 0.28 eV (22%) too high. In rev-vdW-DF2, 29 differences between them of over 0.2 eV (0.87 on average) were 58% off, and 86% had the right sign. So rev-vdW-DF2 missed our pass mark (0.2 eV and 25%, with differences under 50% off and 85% right in sign). RPBE met it. Trends between faces are barely tested. No measured case had a halogen, a precursor or a large ligand, or was on Mo or a silicide.", "A random 162 steps were searched again on PET-MAD alone, about three times as hard and from another seed. In rev-vdW-DF2 its top was over 0.1 eV lower (about 14% of a typical barrier) in 24, and that much higher in 11. Only 10 of the lower ones were converged saddles that lead to the products, and those were at most 0.5 eV lower.", "As a test of the program alone, VASP made r²SCAN+rVV10 single points on the same structures for 1099 steps of smaller fragments without spin. Its barriers differed from our DFT code's by a mean 0.004 eV (0.6% of their mean size), and by at most 0.03."], "outcome": "The top is a saddle that was converged on DFT's forces, with a negative curvature along its mode. DFT relaxations from its two sides gave the structures before and after it. Those could stop at 0.05 eV/Å, so either may be a shelf and no true minimum.", "top_above_the_reactants_eV": {"rev-vdW-DF2": 1.28, "r²SCAN+rVV10": 1.28, "optB88-vdW": 1.28, "RPBE": 1.2, "range": "0.08 eV, 6% of their mean size (0.00 eV without RPBE)"}, "reaction_energy_eV": {"rev-vdW-DF2": 0.5, "r²SCAN+rVV10": 0.59, "optB88-vdW": 0.5, "RPBE": 0.69, "range": "0.19 eV, 33% of their mean size (0.09 eV without RPBE)", "signs": "agree"}, "rates": {"about": "By transition-state theory, at kT/h over the highest in free energy of the top and the two sides, with no tunnelling, diffusion or count of equivalent paths. Where two fragments meet, a constant is per site, and is to be multiplied by both coverages. The adsorbate's atoms vibrate harmonically on a rigid slab, with imaginary modes and those under 50 cm⁻¹ raised to that, which understates the entropy of what is loosely bound.", "°C": [200, 300, 400], "forward": {"rev-vdW-DF2_zero_point_change_to_the_top_eV": -0.08, "rev-vdW-DF2_prefactor_over_the_top_at_300_°C_per_s": "3.0e+12", "log10_rate_constant_per_s": {"rev-vdW-DF2": [-0.4, 1.9, 3.5], "r²SCAN+rVV10": [-0.4, 1.9, 3.5], "optB88-vdW": [-0.4, 1.9, 3.5], "RPBE": [0.5, 2.6, 4.1], "range": [0.9, 0.7, 0.6], "range_without_RPBE": [0.0, 0.0, 0.0]}}, "backward": {"rev-vdW-DF2_zero_point_change_to_the_top_eV": -0.06, "rev-vdW-DF2_prefactor_over_the_top_at_300_°C_per_s": "8.9e+12", "log10_rate_constant_per_s": {"rev-vdW-DF2": [5.2, 6.6, 7.6], "r²SCAN+rVV10": [6.1, 7.4, 8.2], "optB88-vdW": [5.1, 6.5, 7.5], "RPBE": [8.0, 8.9, 9.6], "range": [2.9, 2.4, 2.1], "range_without_RPBE": [1.0, 0.9, 0.7]}}}, "in_rev-vdW-DF2": {"apart": {"SiBrCH3*": "Si to 1 Si and 2 Ti; Br to 1 Ti", "CH3*": "C to 1 Si", "SiBr*": "Si to 1 Si and 2 Ti; Br to 1 Ti"}, "along_the_path": {"before": {"eV_against_the_top_on_the_structures_mesh": -0.57, "parting_C1–Si5_Å": 1.93, "bonded": "Si to 2 Si and 2 Ti"}, "top": {"eV_against_the_top_on_the_structures_mesh": 0.0, "parting_C1–Si5_Å": 3.16, "bonded": "C to 1 Ti; Si to 2 Si and 2 Ti"}, "after": {"eV_against_the_top_on_the_structures_mesh": -0.02, "parting_C1–Si5_Å": 3.62, "bonded": "C to 1 Ti; Si to 2 Si and 2 Ti"}}, "at_the_top": {"bonds_to_the_slab_Å": {"C1–Ti(s)": [2.1], "Si5–Si(s)": [2.35, 2.4], "Si5–Ti(s)": [2.66, 2.7]}, "own_bonds_Å": {"C1–H2": 1.12, "C1–H3": 1.1, "C1–H4": 1.1, "Si5–Br6": 2.28}, "bader_charge_e": -0.78, "bader_charges_e": {"C1": -0.46, "H2": -0.03, "H3": 0.02, "H4": 0.03, "Si5": 0.26, "Br6": -0.61}, "work_function_eV": {"clean": 4.38, "with_it": 4.85}, "d_band_centre_of_the_bonded_atoms_when_clean_eV": 1.04, "largest_move_of_a_slab_atom_Å": 0.27, "wavenumbers_cm-1": "22 44 86 96 131 151 166 221 305 422 433 478 1062 1316 1359 2776 2996 3057", "structure_Å": "C1 0.00 0.00 2.24; H2 -1.05 -0.37 2.13; H3 0.57 -0.74 2.82; H4 -0.02 0.96 2.77; Si5 2.94 0.67 1.30; Br6 3.11 0.57 3.57; Ti(s) 0.10 -0.20 0.15; Si(s) 2.11 1.09 -0.86; Ti(s) 4.68 0.03 -0.61; Ti(s) 3.74 2.88 -0.03; Si(s) 2.60 -1.37 0.07"}}, "doubts": ["Some of these results are doubtful; see the notes after them."], "notes_on_the_results": {"doubts": ["On a rigid slab the saddle has no imaginary mode, so its lowest one is left out of the rates."]}, "run_times": ["a search for a fragment's poses with the learned potential PET-MAD (78 atoms): 607 s on 16 vCPUs (Intel Xeon).", "a search for a step's saddles with the learned potential PET-MAD (78 atoms): 2,199 s on 16 vCPUs (Intel Xeon).", "rev-vdW-DF2 search for a saddle and its ends in our DFT code, with the learned potential PET-MAD choosing the steps, 2 runs (78 atoms): 448 to 970 s each on 16 vCPUs (AMD EPYC, Intel Xeon).", "rev-vdW-DF2 relaxation of a slab in our DFT code (72 atoms): 31 s on 16 vCPUs (AMD EPYC).", "rev-vdW-DF2 single point on a slab in our DFT code, with a search for lower electronic states, 3 runs (72 to 78 atoms): 14 to 377 s each on 16 vCPUs (AMD EPYC, Intel Xeon).", "r²SCAN+rVV10 single point on a slab in our DFT code, with a search for lower electronic states, 2 runs (72 to 78 atoms): 104 to 110 s each on 16 vCPUs (AMD EPYC).", "optB88-vdW single point on a slab in our DFT code, with a search for lower electronic states, 2 runs (72 to 78 atoms): 31 s each on 16 vCPUs (AMD EPYC).", "RPBE single point on a slab in our DFT code, with a search for lower electronic states, 2 runs (72 to 78 atoms): 29 to 40 s each on 16 vCPUs (AMD EPYC, Intel Xeon).", "searches for saddles and their ends with a learned potential, and not DFT (78 atoms): 9 s on one shared H100.", "rev-vdW-DF2 force constants of an adsorbate by finite differences in our DFT code (78 atoms): 526 s on 16 vCPUs (AMD EPYC)."]}